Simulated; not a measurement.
{"step": "Rh(Me-amd)(CO)* → Rh(Me-amd)* + CO*", "abbreviations": {"Me-amd": "N,N'-dimethylacetamidinate, C4H9N2"}, "face": "RhAl(110)", "about": "Part of a network of reactions for the thermal atomic layer deposition of RhAl on itself. The slab was cut from the crystal at rev-vdW-DF2's lattice (a = 2.990 Å), and is 6.4 Å thick, with its lowest 50% of atoms held and Al and Rh outermost. In rev-vdW-DF2 it had the lowest surface energy of 8 endings of 5 low-index faces that aren't polar, each in its smallest cell, at chemical potentials midway between those of the film's equilibria with its two neighbouring solids. In rev-vdW-DF2's tests of this slab with Cl, CO and an adatom, a finer k-mesh than the energies' moved an energy of adsorption by up to 0.04 eV (2.3%), a wider cell (where the site was the same) by 0.009 eV (0.5%), and more held layers by 0.06 eV (3.7%), where the percentages are of those energies' mean size.", "method": "Plane-wave PAW DFT in our DFT code. rev-vdW-DF2 made the structures and vibrations, from starts that learned potentials proposed, and r²SCAN+rVV10, optB88-vdW and RPBE are single points on those structures. optB88-vdW is close kin to rev-vdW-DF2, so their agreement shows little, and RPBE has no dispersion, so it binds large fragments too weakly. A star marks what is adsorbed. Each fragment is alone in its cell on a clean face, where a film that grows is crowded and rough. Energies are electronic, with no zero-point energy unless they say so. The slab is Al32Rh32, with its lowest 32 atoms held, in a cell of 1.01 nm² by 25 Å, with a dipole correction. Its k-mesh is 2×2 shifted for structures and 3×3 for energies, which are extrapolated from a Gaussian smearing of 0.2 eV. Each energy had a search for lower electronic states. rev-vdW-DF2's also tested for a magnet, and the other methods have spin only where it found one. Wavenumbers are with the slab held still, so by the reduced mass the stretch of a bond to one of its atoms is too low, by up to about half where that atom is much the lighter. Reactants and products are each at their lowest found, and apart, from runs that aren't among those timed here. Atoms count as bonded within 1.22 times the sum of their covalent radii plus 0.1 Å, and hollows of different stacking aren't told apart.", "search": "The learned potential PET-MAD began 18 scans and 40 guesses with the bonds half made, and refined the lowest, which it also tried at 24 other places. Another learned potential climbed from 32 copies of the lowest tops. DFT tried 4 of the lowest paths, and a lower one may exist. Moves between sites and conformers are taken to be faster than the step. One calculator jumped between all these structures, which is the likely cause of any warning on its trajectory's energy.", "known_errors": ["Against 15 barriers of small molecules on Ru, Rh, Ir and NiAl, derived from measurements (three are those of functionals that match molecular beams, one of them RPBE), the mean absolute error was 0.41 eV (46% of the mean size) in rev-vdW-DF2, 0.50 (55%) in r²SCAN+rVV10, 0.35 (39%) in optB88-vdW and 0.16 (18%) in RPBE. On average rev-vdW-DF2 put the 7 from the gas 0.56 eV (77%) too low, the 5 splittings on the surface 0.29 eV (31%) too low and the 3 recombinations 0.28 eV (22%) too high. In rev-vdW-DF2, 29 differences between them of over 0.2 eV (0.87 on average) were 58% off, and 86% had the right sign. So rev-vdW-DF2 missed our pass mark (0.2 eV and 25%, with differences under 50% off and 85% right in sign). RPBE met it. Trends between faces are barely tested. No measured case had a halogen, a precursor or a large ligand, or was on Mo or a silicide.", "In all 26 whole reactions that were checked against tabulated enthalpies (of metal halides, carbonyls and RuO₄), all four methods put the way from the gaseous precursor to the film too far uphill, by a mean 1.6 to 1.9 eV a molecule (47% to 57% of the mean size). Their spread doesn't show this error, and how it's shared among the steps is unknown.", "A random 162 steps were searched again on PET-MAD alone, about three times as hard and from another seed. In rev-vdW-DF2 its top was over 0.1 eV lower (about 14% of a typical barrier) in 24, and that much higher in 11. Only 10 of the lower ones were converged saddles that lead to the products, and those were at most 0.5 eV lower.", "As a test of the program alone, VASP made r²SCAN+rVV10 single points on the same structures for 1099 steps of smaller fragments without spin. Its barriers differed from our DFT code's by a mean 0.004 eV (0.6% of their mean size), and by at most 0.03."], "outcome": "The top is a saddle that was converged on DFT's forces, with a negative curvature along its mode. DFT relaxations from its two sides gave the structures before and after it. Those could stop at 0.05 eV/Å, so either may be a shelf and no true minimum.", "top_above_the_reactants_eV": {"rev-vdW-DF2": 0.85, "r²SCAN+rVV10": 0.82, "optB88-vdW": 0.81, "RPBE": 0.83, "range": "0.04 eV, 5% of their mean size (0.04 eV without RPBE)"}, "reaction_energy_eV": {"rev-vdW-DF2": 0.62, "r²SCAN+rVV10": 0.61, "optB88-vdW": 0.57, "RPBE": 0.46, "range": "0.16 eV, 28% of their mean size (0.05 eV without RPBE)", "signs": "agree"}, "rates": {"about": "By transition-state theory, at kT/h over the highest in free energy of the top and the two sides, with no tunnelling, diffusion or count of equivalent paths. Where two fragments meet, a constant is per site, and is to be multiplied by both coverages. The adsorbate's atoms vibrate harmonically on a rigid slab, with imaginary modes and those under 50 cm⁻¹ raised to that, which understates the entropy of what is loosely bound.", "°C": [200, 300, 400], "forward": {"rev-vdW-DF2_zero_point_change_to_the_top_eV": -0.05, "rev-vdW-DF2_prefactor_over_the_top_at_300_°C_per_s": "7.6e+12", "log10_rate_constant_per_s": {"rev-vdW-DF2": [4.3, 5.8, 6.9], "r²SCAN+rVV10": [4.6, 6.1, 7.1], "optB88-vdW": [4.7, 6.2, 7.2], "RPBE": [4.5, 6.0, 7.1], "range": [0.4, 0.4, 0.3], "range_without_RPBE": [0.4, 0.4, 0.3]}}, "backward": {"rev-vdW-DF2_zero_point_change_to_the_top_eV": -0.03, "rev-vdW-DF2_prefactor_over_the_top_at_300_°C_per_s": "2.1e+12", "log10_rate_constant_per_s": {"rev-vdW-DF2": [10.2, 10.6, 10.8], "r²SCAN+rVV10": [10.4, 10.8, 11.0], "optB88-vdW": [10.0, 10.4, 10.7], "RPBE": [8.7, 9.3, 9.8], "range": [1.7, 1.5, 1.2], "range_without_RPBE": [0.4, 0.4, 0.3]}}}, "in_rev-vdW-DF2": {"apart": {"Rh(Me-amd)(CO)*": "Rh to 2 Al and 2 Rh; N to 1 Rh (×2); C to 1 Rh", "Rh(Me-amd)*": "Rh to 2 Al and 2 Rh; N to 1 Al; N to 1 Rh", "CO*": "C to 1 Rh"}, "along_the_path": {"before": {"eV_against_the_top_on_the_structures_mesh": -0.81, "parting_Rh1–C17_Å": 1.94, "bonded": "Rh to 2 Al and 2 Rh; N to 1 Rh; N to 1 Al; C to 1 Rh"}, "top": {"eV_against_the_top_on_the_structures_mesh": 0.0, "parting_Rh1–C17_Å": 2.63, "bonded": "Rh to 2 Al and 2 Rh; N to 1 Rh; N to 1 Al; C to 1 Rh"}, "after": {"eV_against_the_top_on_the_structures_mesh": -0.18, "parting_Rh1–C17_Å": 3.77, "bonded": "Rh to 2 Al and 2 Rh; N to 1 Rh; N to 1 Al; C to 1 Rh"}}, "at_the_top": {"bonds_to_the_slab_Å": {"Rh1–Al(s)": [2.29, 2.41], "Rh1–Rh(s)": [2.67, 2.83], "N6–Rh(s)": [2.18], "N12–Al(s)": [2.0], "C17–Rh(s)": [1.9]}, "own_bonds_Å": {"Rh1–N6": 2.24, "C2–N6": 1.49, "N6–C7": 1.38, "C7–C8": 1.51, "C7–N12": 1.32, "N12–C13": 1.47, "C17–O18": 1.18}, "bader_charge_e": -1.66, "bader_charges_e": {"Rh1": -0.72, "C2": 0.28, "N6": -1.0, "C7": 0.98, "C8": 0.02, "N12": -1.33, "C13": 0.3, "C17": 0.77, "O18": -1.14}, "work_function_eV": {"clean": 5.05, "with_it": 3.77}, "d_band_centre_of_the_bonded_atoms_when_clean_eV": -1.61, "largest_move_of_a_slab_atom_Å": 0.27, "wavenumbers_cm-1": "121i 48 84 85 96 104 121 129 163 185 189 192 204 223 243 247 323 344 361 385 409 532 560 627 804 941 988 1008 1076 1078 1091 1097 1125 1297 1347 1377 1388 1409 1414 1423 1430 1441 1450 1502 1781 2879 2903 2942 2944 2955 2961 2986 3013 3061", "structure_Å": "Rh1 0.00 0.00 1.61; C2 0.82 -2.59 2.84; H3 1.50 -3.41 3.14; H4 0.07 -3.02 2.15; H5 0.28 -2.22 3.72; N6 1.56 -1.52 2.12; C7 2.67 -1.11 2.82; C8 2.57 -0.92 4.31; H9 3.09 0.00 4.61; H10 1.52 -0.84 4.63; H11 3.04 -1.76 4.85; N12 3.82 -0.92 2.20; C13 4.98 -0.47 2.98; H14 5.14 -1.10 3.87; H15 5.87 -0.55 2.35; H16 4.87 0.58 3.30; C17 -0.40 2.60 1.68; O18 -0.46 2.21 2.80; Al(s) 0.83 1.14 -0.21; Al(s) -1.14 -1.36 -0.02; Rh(s) 1.55 -1.41 -0.05; Rh(s) -1.92 1.12 -0.15; Al(s) 4.12 -1.34 0.27; Rh(s) -0.24 3.49 0.01"}}, "run_times": ["a search for a fragment's poses with the learned potential PET-MAD (82 atoms): 458 s on 16 vCPUs (AMD EPYC).", "a search for a step's saddles with the learned potential PET-MAD (82 atoms): 1,207 s on 16 vCPUs (Intel Xeon).", "rev-vdW-DF2 search for a saddle and its ends in our DFT code, with the learned potential PET-MAD choosing the steps, 2 runs (82 atoms): 951 to 1,382 s each on 16 vCPUs (Intel Xeon).", "rev-vdW-DF2 relaxation of a slab in our DFT code (64 atoms): 21 s on 16 vCPUs (AMD EPYC).", "rev-vdW-DF2 single point on a slab in our DFT code, with a search for lower electronic states, 3 runs (64 to 82 atoms): 12 to 571 s each on 16 vCPUs (AMD EPYC, Intel Xeon).", "r²SCAN+rVV10 single point on a slab in our DFT code, with a search for lower electronic states, 2 runs (64 to 82 atoms): 72 to 105 s each on 16 vCPUs (AMD EPYC).", "optB88-vdW single point on a slab in our DFT code, with a search for lower electronic states, 2 runs (64 to 82 atoms): 21 to 52 s each on 16 vCPUs (AMD EPYC).", "RPBE single point on a slab in our DFT code, with a search for lower electronic states, 2 runs (64 to 82 atoms): 18 to 26 s each on 16 vCPUs (AMD EPYC).", "searches for saddles and their ends with a learned potential, and not DFT (82 atoms): 25 s on one shared H100.", "rev-vdW-DF2 force constants of an adsorbate by finite differences in our DFT code, 3 runs (82 atoms): 569 to 707 s each on 16 vCPUs (AMD EPYC, Intel Xeon)."]}